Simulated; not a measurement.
{"formula": "YInCl4", "space_group": "C2/c", "property": "electric field gradients and quadrupole couplings", "method": {"name": "r²SCAN+rVV10", "program": "dft", "known_error": "In our tests on 74 crystals, 83 quadrupole couplings of various elements lay typically 10% from the measured ones, and within 25% four times in five, though small ones can be far off."}, "notes": ["The gradients are for atoms at rest. Vzz is the tensor's principal value of largest size. A coupling is the size of eQVzz/h, for the isotope's tabulated quadrupole moment Q (Stone, IAEA, INDC(NDS)-0833, 2021). A site's number counts its element's sites in the structure's order.", "Spin–orbit coupling is left out, which can move the gradients at and beside In. In our tests it moved some heavy elements' by next to nothing, and Bi's in Bi₂Se₃ by over half.", "The remaining notes are on the crystal's structure and ground state.", "The gap of a halide in r²SCAN+rVV10 is typically 25 to 35% too narrow, by our tests."], "values": {"sites": {"Y": {"Vzz_1e21_V_per_m2": -5.62, "asymmetry": 0.14}, "In": {"Vzz_1e21_V_per_m2": -4.25, "asymmetry": 0.42, "isotope": "115In", "quadrupole_coupling_size_MHz": 79.3, "highest_NQR_line_MHz": 13.0}, "Cl1": {"Vzz_1e21_V_per_m2": -4.86, "asymmetry": 0.63, "Vzz_axis": "at 88° to its shortest bond (to Y)", "isotope": "35Cl", "quadrupole_coupling_size_MHz": 9.6, "highest_NQR_line_MHz": 5.11}, "Cl2": {"Vzz_1e21_V_per_m2": 5.25, "asymmetry": 0.57, "Vzz_axis": "at 23° to its shortest bond (to Y)", "isotope": "35Cl", "quadrupole_coupling_size_MHz": 10.4, "highest_NQR_line_MHz": 5.46}}}, "structure": {"cell": {"a": 15.948, "b": 6.421, "c": 7.082, "beta": 106.46}, "sites": [["Y", "4c", 0.25, 0.25, 0], ["In", "4e", 0, 0.2674, 0.25], ["Cl", "8f", 0.0962, 0.0941, 0.9604], ["Cl", "8f", 0.1906, 0.4141, 0.6417]], "relaxed_in": "r²SCAN+rVV10", "starting_structure": "a calculated one from the Alexandria database"}, "ground_state": {"method": "r²SCAN+rVV10", "program": "dft", "energy_above_hull_meV_per_atom": 25, "magnetic_order": "none"}, "notes_on_the_results": {"notes": ["By Löwdin's projections, Cl1's p orbital along the axis of Vzz holds 1.89 electrons, and the two across it 1.78 each on average; Cl2's p orbital along the axis of Vzz holds 1.76 electrons, and the two across it 1.85 each on average. These counts move charge from anions to cations, so they compare only between sites with like neighbours, and to about 0.03 electron. In our tests an imbalance of under 0.2 electron followed the gradient poorly."]}, "run_times": {"this_property": ["r²SCAN+rVV10 single point with electric field gradients (12 atoms, 120 k-points): 7 s on 16 vCPUs (Intel Xeon).", "r²SCAN+rVV10 single point (12 atoms, 120 k-points): 6 s on 16 vCPUs (AMD EPYC).", "Together these used 3.5 vCPU-minutes."]}}